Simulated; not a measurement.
{"formula": "YSc3Fe", "space_group": "Pm-3m", "property": "orbital make-up of the electronic states", "method": {"name": "r²SCAN, with Löwdin's projections of the states", "program": "our DFT code", "known_error": "In our tests on 61 crystals, our DFT code and VASP agreed within 0.05 eV on a centre and 1 point on a share nine times in ten, but another choice of orbitals often changes a share by 10 to 60% of itself, and typically moves a centre by 0.1 eV, or by 0.3 for an early metal's d and 0.7 for a metal's p."}, "notes": ["Our DFT code projects the states on free atoms' orbitals, made orthogonal by Löwdin's method, and our own script averages over energy, so counts and shares are approximate.", "A shell's centre is the mean energy of the middle 80% of its filled states, over all its element's atoms, and its marks are the means around their 10% and 90% points. Its count includes its share of the bonds, so a formally empty shell has one too.", "Energies are from the Fermi level, and states are counted down to −12 eV, or −17 for Y 4d and Sc 3d. A shell may have gaps between its marks, so its centre is a mean and needn't be a level. Weight in a distant band can pull a mark far out, and the centre too.", "Densities of states are of both spins, and are converged to about 5%, except beside narrow peaks and in dips. Those at the Fermi level are averaged over about 0.1 eV, so beside a steep edge they take in its tail.", "The rest of the states lies in shells that aren't named, such as most elements' outer s, or in no orbital, as between the atoms. Most metals' empty p shells aren't projected on, so their neighbours' counts and shares take in part of that weight.", "The d shells of Y and Sc are wide enough to take in part of the neighbours' states, so their weight in the filled states and at the Fermi level can be too high.", "The remaining notes are on the crystal's structure and ground state.", "r²SCAN puts the magnetic metals Cr, Fe and Co too low in energy beside many of their compounds, so one that has been made can seem unstable, most of all where that element is among its competing phases.", "r²SCAN can give a metal moments that are too large, or that the real one lacks, and can choose the wrong order."], "structure": {"cell": {"a": 4.942}, "sites": [["Y", "1a", 0, 0, 0], ["Sc", "3c", 0, 0.5, 0.5], ["Fe", "1b", 0.5, 0.5, 0.5]], "relaxed_in": "r²SCAN", "starting_structure": "a calculated one from the Alexandria database"}, "values": {"filled_shells": {"Y 4d": {"electrons_per_atom": 2.2, "centre_eV": -1.2, "lower_mark_eV": -2.6, "upper_mark_eV": -0.2}, "Sc 3d": {"electrons_per_atom": 1.8, "centre_eV": -1.44, "lower_mark_eV": -2.5, "upper_mark_eV": -0.3}, "Fe 3d": {"electrons_per_atom": 7.1, "centre_eV": -1.79, "lower_mark_eV": -2.4, "upper_mark_eV": -0.9}}, "states_at_the_fermi_level_per_eV_per_atom": 1.01, "mean_states_per_eV_per_atom_in_ranges_from_the_fermi_level": {"−1.5 to 0 eV": 1.04, "−0.3 to 0 eV": 0.84, "0 to 0.3 eV": 1.2, "0 to 1.5 eV": 1.39}, "shares_at_the_fermi_level_percent": {"Sc 3d": 48, "Y 4d": 30, "Fe 3d": 8, "the rest": 14}, "states_at_the_fermi_level_per_eV_per_atom_of_its_element": {"Y 4d": 1.52, "Sc 3d": 0.81, "Fe 3d": 0.38}}, "ground_state": {"method": "r²SCAN", "program": "our DFT code", "energy_above_hull_meV_per_atom": 168, "magnetic_order": "ferrimagnetic"}, "notes_on_the_results": {"notes": ["Within 1.5 eV of the Fermi level the density of states, per eV and atom and averaged over about 0.1 eV, is highest (1.96) at +1.20 eV. Within 1.5 eV of the Fermi level it is lowest (0.54) at −0.45 eV."]}, "run_times": {"this_property": ["Our DFT code, r²SCAN single point with density of states (5 atoms, 7×7×7 k-mesh, 13×13×13 k-mesh for the density of states, spin-polarised): 26 s on 4 vCPUs (AMD EPYC)."]}}